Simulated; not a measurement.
{"formula": "PuO3", "space_group": "Pm-3m", "property": "relaxed structure and formation energy", "method": {"name": "r²SCAN+U (U = 1 eV on Pu)", "program": "dft", "known_error": "On 18 oxides and halides of Np and Pu in our tests, each left out of the fit of its elements' energies, it missed measured formation enthalpies by 0.04 eV per atom on average, but, partly against estimated enthalpies, it put some halides 0.05 to 0.27 too low."}, "notes": ["A learned potential took the relaxation's first steps, and DFT finished it. No distortion of lower symmetry was looked for, except any that an order of spins or orbitals brings, so the crystal may be unstable against one.", "The values with spin–orbit coupling rest on a further run, with no atom moved and the spins started along c. All the others leave it out.", "The hull is built from a list of measured and predicted phases of these elements, in the same method. Most of those were relaxed by a learned potential and then loosely by DFT, which in a few left the potential's cell as it was.", "The energies of the metals with a U, and of O₂, F₂ and Cl₂, each have a shift that is fitted to measured formation enthalpies.", "The density takes Pu's mass number as 244.", "The formation energy is relative to Pu's fitted energy and O₂'s fitted energy.", "Our list of phases has no other structure of this formula, so none was compared.", "The moments on plutonium are the spins alone, without the orbital moment, which opposes the spin and is usually as large or larger. The real moments on plutonium, and their order, may be quite different, or they may vanish.", "Plutonium has no stable isotope, so this crystal is radioactive.", "Its gap is called direct or indirect in the zone of the magnetic cell, which is twice as large as the crystal's primitive cell and folds its bands.", "The formation energy isn't corrected for spin–orbit coupling.", "In our tests on NpO₂ and PuO₂, the gap in r²SCAN+U was 0.9 to 1.4 eV too narrow (against the measured gaps in McCleskey et al., J. Appl. Phys. 113, 013515, 2013).", "With spin–orbit coupling a gap in r²SCAN+U is usually too narrow, so it needn't be nearer the real one than the gap without.", "r²SCAN+U can choose the wrong magnetic order, or give one to a crystal that really has none."], "caution": "Some of these results are doubtful; see the notes after them.", "structure": {"cell": {"a": 4.091}, "sites": [["Pu", "1a", 0, 0, 0], ["O", "3d", 0.5, 0, 0]], "relaxed_in": "r²SCAN+U (U = 1 eV on Pu)", "before_relaxation": {"source": "a guess, made by putting other elements into another crystal's structure, and relaxing or resizing it with learned potentials", "space_group": "Pm-3m", "cell": {"a": 4.097}, "sites": [["Pu", "1a", 0, 0, 0], ["O", "3d", 0.5, 0, 0]]}}, "values": {"formation_energy_eV_per_atom": -2.366, "energy_above_hull_meV_per_atom": 343, "band_gap_eV": 0.6, "gap_is_direct": false, "least_direct_gap_eV": 0.85, "density_g_per_cm3": 7.08, "volume_Å3_per_atom": 17.12, "magnetic_order": "antiferromagnetic", "kind_of_order_is_decided_in_this_method": true, "net_moment_μB_per_formula_unit": 0.0, "band_gap_with_spin_orbit_eV": 0.17, "dimensions_of_bonding": 3, "is_polar": false, "nearest_neighbours_Å": {"Pu–O": 2.05}, "neighbours": {"Pu": "6 O at 2.05 Å [PuO₆ octahedron]", "O": "2 Pu at 2.05 Å (180° apart)"}, "lowest_mixture_of_other_formulas": [{"formula": "PuO2", "space_group": "Fm-3m", "share_of_atoms": 0.75, "formation_energy_eV_per_atom": -3.613, "structure_is_from": "the Materials Project"}, {"formula": "O2", "share_of_atoms": 0.25}], "energy_above_that_mixture_meV_per_atom": 343}, "notes_on_the_results": {"notes": ["Through its 6 O, Pu shares corners with 6 Pu (Pu–O–Pu 180°).", "The relaxed crystal is itself among the listed phases, one built by analogy with a form of UO₃.", "An order of the f orbitals strains the crystal by up to 1.5%, which is averaged out in the structure that is given.", "Occupations of the f shells' natural orbitals, out of 1 for each spin, with U = 1 eV on Pu: Pu, majority 0.98, 0.97, 0.46 × 2, 0.32, 0.21 × 2 and minority 0.24 × 3, 0.16 × 2, 0.10, 0.00. These 5f orbitals are found without spin–orbit coupling, which would mix them, so the real states are combinations of them.", "The electrons with a U may settle in several states, and this is the lowest that a search found in this cell. The orbitals with a U have less symmetry than the starting structure, and the atoms were free to follow. An order of f orbitals can distort a crystal far more here than it really does."]}, "run_times": {"relaxation_and_ground_state": ["The learned potential PET-OMat, first guess at the structure, which DFT may not use (4 atoms): 9 s on 4 vCPUs (Intel Xeon).", "r²SCAN+U single point, 14 runs: from 3 s to 27 s (both of those: 4 atoms, 128 k-points, spin-polarised) on 4 vCPUs, summing to 3.1 min.", "r²SCAN+U single point (16 atoms, 64 k-points, spin-polarised, light settings): 19 s on 16 vCPUs (Intel Xeon).", "r²SCAN+U search for the lowest filling of the orbitals, 3 runs (spin-polarised, light settings): from 11 s (8 atoms, 16 k-points) to 25 s (4 atoms, 32 k-points) on 4 vCPUs, summing to 50 s.", "r²SCAN+U relaxation (4 atoms, 9×9×9 k-mesh, spin-polarised, 6 steps): 62 s on 4 vCPUs (AMD EPYC).", "r²SCAN+U relaxation, 5 runs (spin-polarised): from 36 s (4 atoms, 600 k-points, 5 steps) to 4.7 min (4 atoms, 3,072 k-points, 5 steps) on 16 vCPUs (Intel Xeon), summing to 9.1 min.", "r²SCAN+U single point with band energies, 4 runs (8 atoms, 1,536 k-points, spin-polarised): from 69 s (bands at 111 k-points) to 2.1 min (bands at 18 k-points) on 16 vCPUs (Intel Xeon), summing to 6.5 min.", "r²SCAN+U single point with band energies (8 atoms, 108 k-points, bands at 10 k-points, spin-polarised): 29 s on 4 vCPUs (Intel Xeon).", "r²SCAN+U+SOC single point with band energies (8 atoms, 108 k-points, bands at 10 k-points): 4.3 min on 4 vCPUs (Intel Xeon).", "r²SCAN+U+SOC single point with band energies (8 atoms, 108 k-points, with a search for the band edges over many further k-points): 1.9 min on 16 vCPUs (Intel Xeon).", "Together these used 5.4 vCPU-hours."]}}